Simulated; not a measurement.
{"reaction": "AlMe3 + H2S → AlMe2(SH) + CH4", "what": "Exchange of Me in trimethylaluminium (TMA) with H2S, in the gas", "ligands": {"Me": "methyl", "SH": "sulfanyl"}, "about": "Each species is calculated as one uncharged molecule in vacuum, in its lowest form found, whatever its form in a real solid, liquid or vapour. Molecules are chosen to fill series, and some have never been made.", "series": ["Exchange of Me in MMe3 with H2S, in the gas", "Exchange of X in AlX3 with H2S, in the gas", "Exchange of Me in AlMe3 with a co-reactant, in the gas"], "method": {"program": "The DFT code, in Gaussian basis sets, with all electrons and scalar relativity (X2C).", "structures": "Shapes, conformers and spins were searched with the learned potential OrbMol-v2. The lowest few of each spin were then relaxed in PBE0-D3(BJ), which also gave the harmonic vibrations. That used x2c-TZVPPall on C and H, and the energies' basis on other atoms.", "energies": "Single points on those structures, each with a search for lower electronic states, in x2c-TZVPPall (quadruple zeta from K on) with added diffuse functions, and with no counterpoise correction. Open shells are unrestricted, and so is a singlet where that lowers it. Each species has the spin that is lowest in ωB97M-V, which is the main method. ωB97M(2) is a double hybrid.", "CCSD(T)": "On restricted Hartree–Fock orbitals, in x2c-TZVPPall, plus MP2's change on going to x2c-QZVPPall with added diffuse functions. Hf to Hg instead have cc-pwCVTZ-PP and cc-pwCVQZ-PP, with core potentials. The valence is correlated, with any shells just under it, and the rest is frozen. It isn't extrapolated to a complete basis.", "thermal_terms": "An ideal gas at 1 bar, of rigid rotors with PBE0-D3(BJ)'s unscaled harmonic vibrations. The entropy of modes under about 100 cm⁻¹ is damped by Grimme's formula. Only one conformer counts, so entropies and free energies of floppy molecules are rough. All the methods share these terms, and the spin–orbit shift.", "charges_and_bond_orders": "Intrinsic charges and spin populations come from the DFT code's own form of intrinsic atomic orbitals, and bond orders are Wiberg–Mayer indices in similar orbitals.", "spin_orbit_coupling": "Only degenerate radicals' first-order lowering is counted, from their PBE0 orbitals, or for a free atom from the DFT code's built-in PBE atom."}, "check_against_measurements": "This reaction counts as unchecked, as the check had too few cases like it. On 30 measured exchange enthalpies (nearly all the mean, per ligand, of replacing all of a centre's halides, methyls or hydrides with HF or water), ωB97M-V is off by a mean of 5 kJ/mol (11%), and passes the marks that were set beforehand.", "check_of_the_search": "Of 139 random reactions that were searched again, with 2.5 times the effort and other random starts, 0 of 263 species and 2 of 32 saddles came out over 4 kJ/mol lower. The largest fall in a barrier was 41 kJ/mol (13%). The reaction enthalpies moved by a mean of 0.1 kJ/mol (0.04%). That leaves out 1 whose repeat hadn't ended.", "products_less_reactants": {"enthalpy_at_298_K_kJ_per_mol": {"ωB97M-V": -119.7, "PBE0-D3(BJ)": -123.6, "r²SCAN-D4": -126.0, "ωB97M(2)": -122.2, "CCSD(T)": -122.7}, "agreement": "The 5 values agree on its sign. They span 6 kJ/mol, or 5% of ωB97M-V's.", "its_parts_kJ_per_mol": {"ωB97M-V electronic energy": -130.0, "spin–orbit shift": 0.0, "PBE0-D3(BJ) zero-point energy": 11.7, "heating to 298 K": -1.4}, "PBE0-D3(BJ)_entropy_at_298_K_J_per_mol_K": -11, "ωB97M-V_Gibbs_energy_at_1_bar_kJ_per_mol": {"298 K": -116, "500 K": -115, "700 K": -113}, "D3(BJ)_dispersion's_part_of_PBE0's_value_kJ_per_mol": -1.0}, "barrier": {"path": "One step, in the reactant's spin, in which one molecule of the co-reactant binds to the centre, and passes a hydrogen to the leaving ligand's donor atom. No other mechanism was searched, and one may be faster. Any complex of the two reactants isn't calculated here. Where a Lewis acid meets a base such as NH3 or H2O, the barrier from their complex can be higher by 100 kJ/mol or more.", "search": "It's the lowest found in 16 tries with the learned potential OrbMol-v2, refined in PBE0-D3(BJ). Only the potential's own saddle, which lies close by, was followed downhill to both sides.", "check_against_measurements": "This kind of step is unchecked, as the check had no such case. A check on 9 measured activation energies (of β-hydride elimination from alkyls of B, Al and Ga, and of the decay of SiH4, Si2H6 and GeH4) missed its marks, as only 5 gave a saddle in PBE0. With ωB97M-V added for such saddles, 9 of the same cases give one, and ωB97M-V is off by a mean of 10 kJ/mol (6.3%), and most on Si2H6, whose saddle lies under its products. Its changes between like molecules are 83% off, and too few are clear for a verdict.", "from_the_separate_reactants_to_the_saddle_without_tunnelling": {"enthalpy_at_298_K_kJ_per_mol": {"ωB97M-V": 22.0, "PBE0-D3(BJ)": -1.0, "r²SCAN-D4": -6.5, "ωB97M(2)": 24.9, "CCSD(T)": 23.0}, "agreement": "The 5 values disagree on its sign. They span 31 kJ/mol, or 143% of ωB97M-V's.", "its_parts_kJ_per_mol": {"ωB97M-V electronic energy": 23.0, "spin–orbit shift": 0.0, "PBE0-D3(BJ) zero-point energy": 4.5, "heating to 298 K": -5.6}, "PBE0-D3(BJ)_entropy_at_298_K_J_per_mol_K": -153, "ωB97M-V_Gibbs_energy_at_1_bar_kJ_per_mol": {"298 K": 67, "500 K": 97, "700 K": 126}, "D3(BJ)_dispersion's_part_of_PBE0's_value_kJ_per_mol": -12.3}, "saddle_in_PBE0-D3(BJ)": {"imaginary_wavenumber_cm⁻¹": 910, "breaking": [{"bond": "S–H", "length_Å": 1.56, "order": 0.56}, {"bond": "Al–C", "length_Å": 2.088, "order": 0.48}], "forming": [{"bond": "C–H", "length_Å": 1.584, "order": 0.26}, {"bond": "Al–S", "length_Å": 2.451, "order": 0.47}], "moving_hydrogen's_intrinsic_charge_e": 0.19, "centre's_intrinsic_charge_e": 1.07, "atoms_Å": "Al 0.000 0.000 0.000; C -1.710 -0.929 0.172; H -1.716 -1.591 1.044; H -1.938 -1.545 -0.702; H -2.535 -0.222 0.300; C 0.768 1.259 1.280; H 0.066 2.061 1.520; H 1.681 1.726 0.901; H 1.025 0.762 2.220; C 1.476 -1.277 -0.743; H 1.495 -1.795 0.229; H 1.228 -2.040 -1.483; H 2.499 -0.932 -0.911; S 0.089 1.117 -2.180; H 0.899 -0.097 -1.628; H -0.811 0.289 -2.734"}}, "rates": {"method": "Transition-state theory for this one path, with no tunnelling or recrossing, for a free precursor molecule in 100 Pa of the co-reactant. It's capped where the step or its reverse would outrun the collisions of hard spheres 5 Å across. Where the two bind by over about 90 kJ/mol, most of the precursor can be held as their complex, and reacts more slowly than this. It's the forward rate alone, in the high-pressure limit, so a small molecule at a reactor's pressure can be far slower, and a surface far faster. The rates aren't checked against measurements, and an error of 10 kJ/mol changes one 8-fold at 300 °C. The methods share their entropies, whose error can be tenfold too, and isn't in the spread.", "200 °C": {"log10_of_the_rate_per_s": {"ωB97M-V": -0.3, "PBE0-D3(BJ)": 2.2, "r²SCAN-D4": 2.9, "ωB97M(2)": -0.6, "CCSD(T)": -0.4}, "spread_across_methods_in_powers_of_ten": 3.5, "in_ωB97M-V": {"set_by": "the saddle", "ΔH_kJ_per_mol": 22, "log10_of_the_prefactor_of_exp(−ΔH/RT)_per_s": 2.2}}, "300 °C": {"log10_of_the_rate_per_s": {"ωB97M-V": 0.3, "PBE0-D3(BJ)": 2.4, "r²SCAN-D4": 2.9, "ωB97M(2)": 0.0, "CCSD(T)": 0.2}, "spread_across_methods_in_powers_of_ten": 2.9, "in_ωB97M-V": {"set_by": "the saddle", "ΔH_kJ_per_mol": 23, "log10_of_the_prefactor_of_exp(−ΔH/RT)_per_s": 2.4}}, "400 °C": {"log10_of_the_rate_per_s": {"ωB97M-V": 0.7, "PBE0-D3(BJ)": 2.5, "r²SCAN-D4": 2.9, "ωB97M(2)": 0.5, "CCSD(T)": 0.6}, "spread_across_methods_in_powers_of_ten": 2.4, "in_ωB97M-V": {"set_by": "the saddle", "ΔH_kJ_per_mol": 24, "log10_of_the_prefactor_of_exp(−ΔH/RT)_per_s": 2.5}}}, "species": [{"species": "AlMe3", "name": "trimethylaluminium (TMA)", "formula": "C3H9Al", "spin": "singlet", "starts_relaxed": {"by the learned potential": 16, "by DFT, until clearly higher": 1}, "in_PBE0-D3(BJ)": {"bonds_to_the_centre": [{"ligand": "Me", "count": 3, "distances_Å": {"Al–C": 1.957}, "bond_order": 0.82, "relaxed_force_constant_N_per_m": 226, "ligand's_intrinsic_charge_e": -0.39}], "angles_degrees": {"C–Al–C": [119, 120, 121]}, "centre's_charge_e": {"intrinsic": 1.19, "Bader": 2.3}, "dipole_moment_D": 0.01, "highest_filled_level_eV": -7.54, "orbital_gap_eV": 7.11, "zero_point_energy_kJ_per_mol": 277.2, "entropy_at_298_K_J_per_mol_K": 356, "strongest_harmonic_infrared_bands_[cm⁻¹,km/mol]": [[710, 88], [755, 318], [1215, 91], [3097, 34], [3124, 45]], "atoms_Å": "Al 0.000 0.000 0.000; C -1.890 -0.506 -0.038; H -2.042 -1.444 0.507; H -2.235 -0.693 -1.060; H -2.550 0.240 0.410; C 0.627 1.535 1.042; H -0.177 2.063 1.559; H 1.144 2.259 0.404; H 1.358 1.224 1.796; C 1.309 -1.064 -0.994; H 1.976 -1.596 -0.306; H 0.851 -1.812 -1.645; H 1.955 -0.432 -1.612"}}, {"species": "H2S", "name": "hydrogen sulfide", "formula": "H2S", "smiles": "S", "spin": "singlet"}, {"species": "AlMe2(SH)", "name": "dimethyl(sulfanyl)aluminium", "formula": "C2H7AlS", "spin": "singlet", "starts_relaxed": {"by the learned potential": 24, "by DFT, until clearly higher": 1}, "in_PBE0-D3(BJ)": {"bonds_to_the_centre": [{"ligand": "Me", "count": 2, "distances_Å": {"Al–C": 1.949}, "bond_order": 0.83, "relaxed_force_constant_N_per_m": 232, "ligand's_intrinsic_charge_e": -0.37}, {"ligand": "SH", "count": 1, "distances_Å": {"Al–S": 2.196}, "bond_order": 1.06, "relaxed_force_constant_N_per_m": 208, "ligand's_intrinsic_charge_e": -0.29}], "angles_degrees": {"C–Al–C": [125], "C–Al–S": [116, 119]}, "centre's_charge_e": {"intrinsic": 1.04, "Bader": 2.28}, "dipole_moment_D": 1.69, "highest_filled_level_eV": -7.48, "orbital_gap_eV": 6.91, "zero_point_energy_kJ_per_mol": 211.3, "entropy_at_298_K_J_per_mol_K": 364, "strongest_harmonic_infrared_bands_[cm⁻¹,km/mol]": [[607, 31], [681, 49], [735, 96], [748, 148], [1220, 48]], "atoms_Å": "Al 0.000 0.000 0.000; C 0.366 -0.721 -1.773; H -0.498 -1.250 -2.184; H 1.189 -1.442 -1.726; H 0.660 0.054 -2.484; C -1.281 -0.750 1.259; H -1.447 -0.103 2.123; H -2.247 -0.932 0.781; H -0.929 -1.716 1.634; S 1.122 1.757 0.691; H 1.832 1.876 -0.442"}}, {"species": "CH4", "name": "methane", "formula": "CH4", "smiles": "C", "spin": "singlet"}], "run_times": ["search over shapes, conformers and spins, with the learned potential OrbMol-v2, 4 runs (3 to 13 atoms): 17 to 33 s each on 4 vCPUs (AMD EPYC).", "PBE0-D3(BJ) relaxations and vibrations, in the DFT code, 4 runs (3 to 13 atoms): 7 to 56 s each on 4 vCPUs (AMD EPYC).", "single points in four functionals, with PBE0's charges and bond orders, in the DFT code, 4 runs (3 to 13 atoms): 10 to 45 s each on 4 vCPUs (AMD EPYC).", "CCSD(T) in a triple-zeta basis, and MP2 in a quadruple-zeta one, in the DFT code, 2 runs (13 to 16 atoms): 12 to 52 s each on 16 vCPUs (AMD EPYC).", "CCSD(T) in a triple-zeta basis, and MP2 in a quadruple-zeta one, in the DFT code, 2 runs (3 to 5 atoms): 5 to 7 s each on 4 vCPUs (AMD EPYC).", "CCSD(T) in a triple-zeta basis, and MP2 in a quadruple-zeta one, in the DFT code (11 atoms): 29 s on 8 vCPUs (AMD EPYC).", "search for the saddle point, with the learned potential OrbMol-v2 (16 atoms): 119 s on 4 vCPUs (Intel Xeon).", "PBE0-D3(BJ) saddle search and vibrations, in the DFT code (16 atoms): 60 s on 8 vCPUs (AMD EPYC).", "single points in four functionals, with PBE0's charges and bond orders, in the DFT code (16 atoms): 59 s on 8 vCPUs (AMD EPYC)."]}